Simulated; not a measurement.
{"formula": "MgTiZn4", "space_group": "Pmmm", "property": "electric field gradients and quadrupole couplings", "method": {"name": "r²SCAN", "program": "dft", "known_error": "In our tests on 74 crystals, none a known magnet or with a U, 83 quadrupole couplings lay typically 10% from the measured ones, but small ones can be far off, and in four salts with nearly degenerate d orbitals Fe's Mössbauer splittings were mostly 1.6 to 3 times too large."}, "notes": ["The gradients are for atoms at rest. Vzz is the tensor's principal value of largest size. A coupling is the size of eQVzz/h, for the isotope's tabulated quadrupole moment Q (Stone, IAEA, INDC(NDS)-0833, 2021). A site's number counts its element's sites in the structure's order.", "The gradients are those of the magnetic state, whose order, uneven filling of the orbitals or slight distortion can give a site a gradient or an asymmetry that the structure's symmetry forbids. Where it makes a site's atoms differ, the largest is given. An NQR line leaves out the hyperfine field of that order, which would split it.", "The remaining notes are on the crystal's structure and ground state.", "r²SCAN can give a metal moments that are too large, or that the real one lacks, and can choose the wrong order."], "caution": "Some of these results are doubtful; see the notes after them.", "structure": {"cell": {"a": 2.908, "b": 4.291, "c": 7.486}, "sites": [["Mg", "1a", 0, 0, 0], ["Ti", "1g", 0, 0.5, 0.5], ["Zn", "2s", 0.5, 0, 0.3377], ["Zn", "2t", 0.5, 0.5, 0.1699]], "relaxed_in": "r²SCAN", "starting_structure": "a calculated one from the Alexandria database"}, "values": {"sites": {"Mg": {"Vzz_1e21_V_per_m2": -0.72, "asymmetry": 0.78, "isotope": "25Mg", "quadrupole_coupling_size_MHz": 3.47, "highest_NQR_line_MHz": 0.953}, "Ti": {"Vzz_1e21_V_per_m2": -4.09, "asymmetry": 0.02, "isotope": "49Ti", "quadrupole_coupling_size_MHz": 24.4, "highest_NQR_line_MHz": 5.23}, "Zn1": {"Vzz_1e21_V_per_m2": -5.16, "asymmetry": 0.59, "Vzz_axis": "along b", "isotope": "67Zn", "quadrupole_coupling_size_MHz": 15.2, "highest_NQR_line_MHz": 4.31}, "Zn2": {"Vzz_1e21_V_per_m2": 6.08, "asymmetry": 0.83, "Vzz_axis": "along a", "isotope": "67Zn", "quadrupole_coupling_size_MHz": 17.9, "highest_NQR_line_MHz": 4.89}}}, "ground_state": {"method": "r²SCAN", "program": "dft", "energy_above_hull_meV_per_atom": 50, "magnetic_order": "antiferromagnetic"}, "notes_on_the_results": {"notes": ["At Mg and Ti, a coarser mesh of k-points may change the gradient by up to a quarter, or by 0.04 × 10²¹ V/m² where it is small.", "Where the asymmetry is near 1, Vzz's sign and axis say little."]}, "run_times": {"this_property": ["r²SCAN single point with electric field gradients, 2 runs (12 atoms, spin-polarised): 25 s (480 k-points) and 39 s (960 k-points) on 16 vCPUs (AMD EPYC)."]}}